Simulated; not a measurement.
{"material": "amorphous Ge₁₈Si₁₂Te₇₀", "nominal_atomic_percent": {"Ge": 18.0, "Si": 12.0, "Te": 70.0}, "how_its_cells_were_made": "A learned potential (a NEP) cooled 6 melts of about 100 atoms (starting temperature 1200 K) at 0.7 K/ps, under 0.3 GPa, and another, PET-MAD, annealed them. VASP, in r²SCAN+rVV10 without spin, then relaxed each glass's atoms and volume at 0 K. The melts were cooled under a load, which was chosen to bring six trial glasses near their measured densities. So fast a quench leaves more disorder than a real glass has, and the composition may really crystallise or unmix.", "cell": "Number 6 of 6. One cell's values scatter about the glass's.", "atoms_in_the_cell": {"Ge": 18, "Si": 12, "Te": 70}, "structure": {"method": "A learned potential's quench, last relaxed in r²SCAN+rVV10 by our DFT code.", "cubic_cell_side_angstrom": 15.167, "positions_angstrom": {"Ge": [[0.82, 0.22, 14.38], [1.54, 3.5, 13.15], [10.1, 11.66, 5.78], [9.25, 14.76, 3.74], [9.21, 5.38, 9.73], [4.12, 6.37, 4.67], [7.5, 5.68, 2.56], [0.28, 2.58, 9.62], [2.03, 12.83, 1.19], [6.88, 5.22, 6.39], [13.29, 13.13, 13.46], [10.84, 11.64, 8.1], [12.9, 5.35, 8.28], [4.22, 0.42, 15.15], [10.53, 2.31, 1.59], [7.05, 2.26, 0.78], [9.49, 8.92, 0.92], [2.38, 5.83, 10.36]], "Si": [[5.08, 11.17, 10.11], [8.17, 1.65, 9.6], [2.59, 12.92, 7.82], [1.88, 7.45, 13.68], [11.98, 8.45, 6.03], [0.4, 7.18, 5.84], [12.47, 14.36, 6.07], [11.21, 10.16, 13.68], [6.09, 8.13, 9.34], [13.34, 3.86, 0.13], [7.64, 13.79, 0.53], [8.12, 13.69, 10.05]], "Te": [[12.8, 9.37, 11.97], [7.43, 0.53, 14.05], [3.54, 8.97, 14.95], [12.23, 12.42, 4.52], [0.62, 3.26, 0.42], [2.63, 9.09, 2.53], [4.5, 3.99, 5.57], [9.1, 11.37, 9.98], [5.94, 13.27, 11.33], [14.63, 4.02, 11.63], [11.42, 5.97, 6.23], [13.67, 14.03, 0.78], [9.89, 6.83, 2.35], [8.73, 4.16, 0.49], [4.61, 2.91, 0.98], [14.06, 1.73, 3.7], [11.98, 13.92, 8.49], [7.22, 1.41, 3.41], [1.45, 2.87, 4.32], [2.17, 0.17, 1.82], [14.92, 11.86, 1.93], [2.86, 1.33, 12.73], [5.45, 6.9, 0.91], [3.2, 5.94, 2.22], [1.37, 8.47, 11.54], [11.9, 9.91, 0.94], [7.44, 10.31, 1.73], [15.06, 6.87, 8.29], [10.99, 1.05, 5.11], [9.26, 8.56, 13.51], [6.42, 7.5, 4.79], [8.45, 7.61, 8.56], [7.44, 15.02, 8.0], [13.45, 2.83, 7.93], [4.69, 6.16, 8.85], [14.9, 11.11, 12.85], [8.54, 4.03, 4.42], [13.77, 0.27, 12.2], [9.89, 9.27, 4.85], [12.49, 4.05, 2.55], [11.84, 2.08, 14.37], [4.02, 0.27, 5.83], [3.36, 5.39, 13.1], [0.38, 5.41, 4.02], [13.1, 6.13, 14.16], [7.96, 12.84, 5.0], [9.6, 0.26, 11.17], [5.68, 9.21, 11.59], [7.94, 4.61, 11.89], [2.64, 8.34, 5.8], [14.03, 8.71, 4.51], [2.53, 3.47, 8.77], [2.17, 12.94, 13.76], [12.45, 9.57, 8.25], [0.44, 12.42, 6.59], [0.04, 7.32, 0.28], [2.56, 11.38, 9.81], [14.93, 15.11, 5.96], [10.68, 12.65, 13.34], [5.96, 10.29, 7.88], [4.62, 12.71, 6.32], [11.65, 5.86, 10.55], [6.23, 2.85, 10.68], [2.97, 0.18, 8.48], [5.91, 14.19, 2.34], [9.34, 3.32, 8.11], [10.03, 13.83, 1.38], [0.26, 15.1, 9.88], [3.8, 11.62, 2.6], [7.0, 11.66, 14.51]]}}, "density": {"method": "The volume that VASP's r²SCAN+rVV10 gave after the learned potential's quench.", "known_error": "It was about 4% under the measured density in 32 chalcogenide glasses and films.", "g_per_cm3": 5.03}, "thermal_conductivity": {"method": "Calculated by the harmonic theory of Allen and Feldman, in r²SCAN+rVV10 without spin, by our plane-wave PAW DFT code. That relaxed the cell's atoms again at its volume, to 0.003 eV/Å, and found its force constants by perturbation theory, at 300 eV and Γ. They were interpolated to 4×4×4 wavevectors, with the long-ranged forces of the Born charges. A mode's diffusivity sums its couplings to the others by the heat flux, and we gave that sum's delta function a Gaussian's standard deviation of 0.3 meV, which is four spacings of the lower half of the modes. The modes have Bose–Einstein statistics, and the structure is frozen at every temperature. Anharmonicity, the long free paths of sound waves, any electrons' heat and a film's interfaces are left out.", "known_error": "It usually reads low, and it failed its check on changes. For about 35 chalcogenide glasses and films at room temperature, it gave a median of about 0.75 of the measured value, and 0.6 to 1.15 for eight in ten. Most bulk selenides read about 0.7, as did Ge₂Sb₂Te₅, the best-measured film, while one laboratory's films and two Te-rich glasses mostly read high. It followed the changes among bulk Ge–Ga–Se glasses, but among like tellurides it did worse than assuming none. Other temperatures are unchecked, and many such glasses soften or crystallise below 600 K.", "at_300_k_w_per_m_k": 0.119, "along_x_y_and_z_at_300_k_w_per_m_k": [0.123, 0.141, 0.0931], "by_temperature_w_per_m_k": {"100 K": 0.112, "150 K": 0.116, "200 K": 0.118, "250 K": 0.119, "300 K": 0.119, "400 K": 0.12, "500 K": 0.12, "600 K": 0.12}}, "dielectric_response": {"method": "Perturbation theory in r²SCAN+rVV10 by our DFT code, on one shifted k-point, with the ions' part from the harmonic modes at Γ. One soft mode can dominate that part in a cell.", "known_error": "These weren't checked against measurements, and defect levels in a quenched cell's gap can inflate them. In 99 chalcogenide cells the electronic constant was a median 6% above that of a method in VASP, and the static one 9%. In this cell, the program warned that the k-points may be too few for this response.", "electronic_dielectric_constant": 13.8, "static_dielectric_constant": 25.0, "mean_born_charges_e": {"Ge": 2.24, "Si": 2.08, "Te": -0.93}}, "run_times": ["r²SCAN+rVV10 relaxation, perturbation theory with a field and Allen–Feldman sums in our DFT code (100 atoms): 2,778 s on 16 vCPUs (AMD EPYC)."]}